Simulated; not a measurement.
{"formula": "Ca2Rh3PdSn4", "space_group": "P-4m2", "property": "optical response and colour of a metal", "method": {"name": "r²SCAN", "program": "dft", "known_error": "In our tests on 21 metals, its reflectance near 633 nm missed the measured one by 4 percentage points in the median, but by 19 to 28 in copper, TiN and AuAl₂, and in an earlier test by 38 in VN."}, "notes": ["The spectrum is that of independent particles, without local fields or spin–orbit coupling. The free electrons' damping isn't calculated, but taken as 0.1 eV. The transitions between bands are smeared by 0.1 eV, and their lifetimes, which would smooth peaks and dips, are left out.", "A reflectance is a flat surface's at normal incidence, and the colour is that of its mirror reflection in daylight. They and ε are means over polarisations. The film is free-standing and has that mean ε, and the sunlight is AM1.5G. The sphere is far smaller than the wavelength, and a value for a range is a mean over photon energy.", "The lowest plasmon is taken as the first energy at which ε₁ rises through zero with an ε₂ under 2, or under 5 if that zero is sharp. The strongest peak of energy loss can lie far higher. Over 8 eV ε₁ often grazes zero, so the plasmon can be many eV wide, and another zero could have counted. Its energy hasn't been tested against measurement."], "structure": {"cell": {"a": 4.509, "c": 10.624}, "sites": [["Ca", "2g", 0, 0.5, 0.2461], ["Rh", "1a", 0, 0, 0], ["Rh", "2g", 0, 0.5, 0.6301], ["Pd", "1b", 0.5, 0.5, 0], ["Sn", "1c", 0.5, 0.5, 0.5], ["Sn", "1d", 0, 0, 0.5], ["Sn", "2g", 0, 0.5, 0.8719]], "relaxed_in": "r²SCAN", "starting_structure": "a calculated one from the Alexandria database"}, "values": {"unscreened_plasma_energy_of_free_electrons_eV": 4.09, "least_unscreened_plasma_energy_over_polarisations_eV": 3.14, "polarisation_of_plasmon_and_onset": "across c", "lowest_plasmon_eV": 12.16, "interband_onset_eV": null, "reflectance_percent": {"450 nm": 44, "550 nm": 56, "633 nm": 62, "650 nm": 64}, "permittivity_at_633_nm": {"ε1": -7.4, "ε2": 10}, "interband_ε2": {"0.5 eV": 108, "0.75 eV": 55, "1 eV": 33, "1.25 eV": 23, "1.5 eV": 14, "2 eV": 9.5, "3 eV": 6.7, "5 eV": 6.1}, "plasmonic_quality_−ε1/ε2_at_633_nm": 0.74, "colour_CIELAB": {"L*": 79, "a*": 1, "b*": 12, "C*": 12}, "sunlight_absorbed_by_an_opaque_piece_percent": 35, "daylight_through_a_10_nm_film_percent": 42, "width_of_hyperbolic_range_eV": 0.0, "absorption_of_a_small_sphere_in_water_um2_per_um3": {"400 to 700 nm": 31, "700 to 1350 nm": 5.5}, "mean_interband_ε2_from_800_to_2500_nm": 40}, "ground_state": {"method": "r²SCAN", "program": "dft", "energy_above_hull_meV_per_atom": 29, "magnetic_order": "none"}, "notes_on_the_results": {"notes": ["The free electrons' plasma energy is 4.09 eV (4.5 across c and 3.1 along c). The plasmon is given for light polarised across c, where the crystal conducts best. That polarisation's ε₁ first rises through zero at 3.53 eV, but with an ε₂ of 5.5 that is too damped to count as a plasmon. The lowest zero that is sharp, or has little loss, is the plasmon at 12.16 eV.", "For light polarised across c, the ε₂ of the transitions between bands is already over 1 at 0.3 eV, the lowest energy that is looked at, so no onset is given. A clear window, in which it stays under 1 just above the plasmon, is looked for only where the plasmon lies under 5 eV.", "At 633 nm, by axis, ε is −6.1 + 11i across c and −9.9 + 7.5i along c. Depending on the polarisation, it reflects 58% across c and 71% along c, a contrast of 13 points.", "The absorption of a small sphere of it in water has no strong, clear peak between 0.5 and 5 eV. The sphere's plasmon needs ε₁ near −3.5 and a small ε₂.", "From 4.81 eV to 5.65 eV, ε₁ is negative for one polarisation and positive for another, and that is the widest of several such stretches. But to count as hyperbolic it has to be larger in size than ε₂ in both, and no such range is 0.05 eV wide. Within that stretch it comes nearest at 5.24 eV, where ε is 1.7 + 6.6i across c and −1.0 + 5.3i along c."]}, "run_times": {"this_property": ["r²SCAN single point with independent-particle optics (10 atoms, 294 k-points, 147-point k-mesh for the optics, 169 bands, k·p interpolation between the k-points): 1.8 min on 4 vCPUs (AMD EPYC)."]}}